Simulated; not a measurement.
{"subject": "Segregation of Al to the coincidence interface of Mo(110) with β-Si3N4(0001)", "series": ["Guests at the coincidence interface of Mo(110) with β-Si3N4(0001), in which the guest changes", "Al at the interfaces of Mo (bcc), in which the other material or the faces that meet changes"], "method": "Plane-wave PAW r²SCAN, at a cutoff of 510 eV, with no spin–orbit coupling, zero-point energy or entropy. The periodic cell has 202 sites and one guest for every 1.05 nm² of the interface, 7.7 Å from its images. Its size is fixed, and its second interface, whose atoms are held, is 13.0 Å away across the Mo. The learned potential PET-MAD proposed forms at the interface from 45 starts. r²SCAN relaxed 7 of those forms, mostly the likeliest to be lowest. The perfect crystal, in a cell of 128 sites, was searched likewise. The starts had the guest both on sites and in holes, and an atom that it replaces goes to the perfect crystal. A guest beside a vacancy wasn't tried, and a large one may lie lower there. Nor was it tried on the sites of the Si3N4 or inside that, where it may lie lower. Relaxations ran to 0.015 eV/Å, looser than the program's default, on 3 k-points with a Gaussian smearing of 0.25 eV. Each energy is a single point on 24 k-points, at a smearing of 0.15 eV, with a search for lower electronic states, extrapolated to no smearing. In those the program solves a few k-points and interpolates to the rest, which isn't its default, and the search's trials take a coarser mesh. The other cells' meshes are about as dense. The other methods are such single points on r²SCAN's lowest structures, scaled to their own volume of Mo: PBEsol (480 eV, lengths × 0.9932) and RPBE (480 eV, lengths × 1.008). Neighbours are an element's atoms up to 1.25 times as far as its nearest. A segregation energy is a form's energy less that of the guest's lowest form in the perfect crystal, so a negative one means that the interface binds it. Whether the guest would dissolve or precipitate isn't tested.", "known_errors": "In our tests on 6 cases at interfaces, twice the area moved the lowest segregation energy by 0.04 eV on average (8% of the mean size, and at most 0.11 eV), and the change in the work of separation by 0.07 eV on average (8% of the mean size, and at most 0.18 eV). Harder searches on other potentials found a form over 0.05 eV lower, in the bulk or at the interface, in none of 20 random cases, and on the faces in 4 of 20. None of those tests had a compound wire or SiO2. ", "lab_check": "Too few measurements could be compared to pass or fail our segregation energies at interfaces. Against the only one, a loosely measured enthalpy at Al's interface with Al₂O₃, r²SCAN bound the guest too weakly, by 57% of the measured size.", "clean_interface": {"method": "r²SCAN", "surface_cells_of_wire_and_partner": [15, 2], "angle_between_their_shortest_lattice_vectors_deg": 19.5, "wire_strain_percent": 0, "partner_principal_strains_percent": [3.6, 1.5], "wire_thickness_A": 13.0, "partner_thickness_A": 12.1, "wire_atoms_in_a_full_layer": 15, "wire_atoms_added_at_the_interface": 0, "wires_outer_layers": [{"atoms": 15, "spacing_from_the_partners_first_layer_A": 1.93}], "pairs_across_the_interface": {"Mo-N": {"shortest_A": 2.11, "within_2.7_A": {"pairs_per_nm2": 15.2, "mean_A": 2.3}}, "Mo-Si": {"shortest_A": 2.39, "within_3.18_A": {"pairs_per_nm2": 18.0, "mean_A": 2.68}}}, "work_of_separation_J_m2": 3.3, "parted_face": "The faces keep the interface's own arrangement or number of atoms, so they aren't both perfect.", "work_of_adhesion_against_a_perfect_face_J_m2": 3.16, "work_of_parting_one_layer_within_the_wire_J_m2": 5.85, "found_by": "learned potentials' searches over translations and the number of the wire's atoms, with the lowest forms relaxed in r²SCAN. The orientation and termination were chosen, and the interface was kept sharp."}, "in_the_perfect_crystal": [{"form": "in place of Mo", "r²SCAN": {"site_without_the_guest": {"neighbours": "14 Mo at a mean 2.91 Å", "Voronoi_volume_A3": 15.6}, "guest_to_neighbours_A": {"Mo": [2.76, 2.76, 2.76, 2.76, 2.76, 2.76, 2.76, 2.76, 3.11, 3.11, 3.11, 3.11, 3.11, 3.11]}, "guest_Voronoi_volume_A3": 15.9, "largest_move_of_the_host_A": 0.04, "guest_Bader_charge_e": 1.03}}], "at_the_interface": [{"form": "in place of Mo, 0.9 Å from the plane (the roomiest site)", "such_places_per_nm2": 0.95, "r²SCAN": {"site_without_the_guest": {"neighbours": "9 Mo at a mean 2.86 Å, 1 N at a mean 2.64 Å and 4 Si at a mean 3.57 Å", "Voronoi_volume_A3": 16.9}, "guest_to_neighbours_A": {"Mo": [2.63, 2.7, 2.7, 2.72, 2.75, 2.82, 3.03, 3.07, 3.14, 3.14], "N": [3.04, 3.48, 3.56], "Si": [3.29, 3.79, 3.88, 4.04]}, "guest_Voronoi_volume_A3": 17.7, "largest_move_of_the_host_A": 0.25, "guest_Bader_charge_e": 0.98, "segregation_energy_eV": -0.3}}, {"form": "in place of Mo, 1.1 Å from the plane", "such_places_per_nm2": 0.95, "r²SCAN": {"site_without_the_guest": {"neighbours": "1 N at a mean 2.26 Å, 10 Mo at a mean 2.86 Å and 3 Si at a mean 2.80 Å", "Voronoi_volume_A3": 14.6}, "guest_to_neighbours_A": {"N": [2.13], "Mo": [2.65, 2.66, 2.76, 2.79, 2.81, 2.87, 3.03, 3.05, 3.08, 3.16], "Si": [2.69, 2.72, 2.85]}, "guest_Voronoi_volume_A3": 14.5, "largest_move_of_the_host_A": 0.08, "guest_Bader_charge_e": 1.34, "segregation_energy_eV": -0.19}}, {"form": "in place of Mo, 1.2 Å from the plane", "such_places_per_nm2": 0.95, "r²SCAN": {"site_without_the_guest": {"neighbours": "1 Si at a mean 2.48 Å, 9 Mo at a mean 2.79 Å and 5 N at a mean 3.40 Å", "Voronoi_volume_A3": 15.3}, "guest_to_neighbours_A": {"Si": [2.49], "Mo": [2.6, 2.63, 2.69, 2.74, 2.76, 2.76, 2.95, 3.02, 3.02, 3.25], "N": [3.11, 3.24, 3.39, 3.53, 3.58]}, "guest_Voronoi_volume_A3": 15.7, "largest_move_of_the_host_A": 0.13, "guest_Bader_charge_e": 1.25, "segregation_energy_eV": -0.13}}, {"form": "in place of Mo, 3.2 Å from the plane", "such_places_per_nm2": 0.95, "r²SCAN": {"site_without_the_guest": {"neighbours": "14 Mo at a mean 2.89 Å", "Voronoi_volume_A3": 15.5}, "guest_to_neighbours_A": {"Mo": [2.71, 2.72, 2.72, 2.73, 2.75, 2.78, 2.82, 2.83, 2.95, 3.03, 3.07, 3.08, 3.09, 3.11]}, "guest_Voronoi_volume_A3": 15.6, "largest_move_of_the_host_A": 0.07, "guest_Bader_charge_e": 1.1, "segregation_energy_eV": -0.01}}, {"form": "in place of Mo, 3.2 Å from the plane", "such_places_per_nm2": 0.95, "r²SCAN": {"site_without_the_guest": {"neighbours": "14 Mo at a mean 2.90 Å", "Voronoi_volume_A3": 15.6}, "guest_to_neighbours_A": {"Mo": [2.72, 2.74, 2.76, 2.76, 2.77, 2.77, 2.77, 2.82, 2.96, 3.04, 3.08, 3.1, 3.11, 3.15]}, "guest_Voronoi_volume_A3": 15.8, "largest_move_of_the_host_A": 0.12, "guest_Bader_charge_e": 1.04, "segregation_energy_eV": -0.01}}, {"form": "in place of Mo, 3.2 Å from the plane", "such_places_per_nm2": 0.95, "r²SCAN": {"site_without_the_guest": {"neighbours": "14 Mo at a mean 2.91 Å", "Voronoi_volume_A3": 15.7}, "guest_to_neighbours_A": {"Mo": [2.72, 2.74, 2.75, 2.75, 2.76, 2.79, 2.79, 2.86, 2.97, 3.08, 3.1, 3.12, 3.13, 3.16]}, "guest_Voronoi_volume_A3": 15.9, "largest_move_of_the_host_A": 0.07, "guest_Bader_charge_e": 1.04, "segregation_energy_eV": 0.1}}, {"form": "in place of Mo, 0.8 Å from the plane (the tightest site)", "such_places_per_nm2": 0.95, "r²SCAN": {"site_without_the_guest": {"neighbours": "2 N at a mean 2.15 Å, 2 Si at a mean 2.77 Å and 9 Mo at a mean 2.90 Å", "Voronoi_volume_A3": 13.9}, "guest_to_neighbours_A": {"N": [1.96], "Si": [2.57, 3.07], "Mo": [2.7, 2.71, 2.74, 2.76, 2.77, 2.81, 3.04, 3.07, 3.08, 3.31]}, "guest_Voronoi_volume_A3": 14.3, "largest_move_of_the_host_A": 0.49, "guest_Bader_charge_e": 1.46, "segregation_energy_eV": 0.41}}], "lowest_form": {"segregation_energy_eV": {"r²SCAN": -0.3, "PBEsol": -0.26, "RPBE": -0.32}, "agreement": "The methods agree on the sign. In r²SCAN, PBEsol and RPBE the interface binds the guest. They span 0.06 eV, or 19% of the largest."}, "cohesion": {"method": "The cell is parted between its two materials by 13 Å of vacuum, with a dipole correction, and relaxed. The change in the work of separation is the guest's energy on the faces less that in its lowest form at the interface (Rice and Wang's measure), so a positive one strengthens it and a negative one embrittles it. This is ideal brittle parting, with no plasticity, and it matters only as far as the guest gathers there. r²SCAN relaxed 2 of the potential's forms on the faces. The two materials stay joined at the cell's second interface.", "lab_check": "This sort missed its lab check, of the sign of a guest's effect on adhesion. With the guest in the lowest form that counted on either face, r²SCAN (in some cases r²SCAN+rVV10) had the right sign in 12 of 13 cases where it lowers a measured adhesion, and in 6 of 11 where it raises one (3 of 11 before we found values on oxides' faces unsound, and stopped counting them). With the guest kept on the wire's face those were 9 of 13 and 9 of 11. Most of the measurements are loose, and a bare face can be far more reactive than a real one.", "doubts": ["Some of these results are doubtful; see the notes after them."], "with_the_guest_on_the_face_of_the_wire": {"form": "in place of Mo, in the outermost plane of the face of Mo", "r²SCAN": {"site_without_the_guest": {"neighbours": "10 Mo at a mean 2.87 Å"}, "guest_to_neighbours_A": {"Mo": [2.78, 2.78, 2.78, 2.79, 2.8, 2.8, 3.08, 3.08, 3.14, 3.15]}, "largest_move_of_the_host_A": 0.08, "guest_Bader_charge_e": 0.57, "change_in_work_function_eV": 0.0, "segregation_energy_eV": -0.81}, "change_in_work_of_separation_eV_per_guest": {"r²SCAN": -0.52, "PBEsol": -0.54, "RPBE": -0.42}}, "with_the_guest_on_the_face_of_the_other_material": {"form": "added, 0.2 Å beneath the outermost plane of the face of Si3N4", "r²SCAN": {"guest_to_neighbours_A": {"N": [1.85, 1.9, 2.02], "Si": [2.4, 2.63]}, "largest_move_of_the_host_A": 0.61, "guest_Bader_charge_e": 2.38, "change_in_work_function_eV": -0.6}}, "notes_on_the_results": {"doubts": ["In r²SCAN, on the faces, the final single point has forces of up to 0.53 eV/Å, so the form may lie somewhat lower.", "So its faces are metastable, and the value of a guest that disturbs them is unsure by up to about 0.9 eV.", "The bare Si3N4 is rough and soft. "]}}, "structure": {"about": "The lowest form at the interface, relaxed in r²SCAN, in Å, from the guest outwards. The interface is normal to z.", "cell": [[0.0, 7.718, 0.0], [-13.643, 0.0, 0.0], [-1.589, -1.195, 25.086]], "atoms": "Al 0.00 0.00 0.00; Mo -2.63 0.01 0.00; Mo -0.93 -1.34 -2.15; Mo 0.91 1.29 -2.20; Mo 2.71 -0.13 0.16; Mo -0.96 2.58 -0.02; Mo 0.88 -2.68 0.12; Mo 1.77 -1.28 -2.10; N 2.16 -0.03 2.14; Mo -1.82 1.26 -2.13; Mo -1.81 -2.56 0.10; Mo 1.82 2.56 -0.04; Si 0.16 2.52 2.11; N -2.58 0.05 2.32; N -0.25 -1.08 3.38; Si -1.35 0.27 3.54; Si 1.51 -0.88 3.47; N -0.37 1.71 3.55; N 1.91 2.70 2.21; N -0.46 -3.51 1.91; Si 3.12 1.40 2.15; Si -3.22 -1.59 2.12; Mo -0.02 0.00 -4.36; Mo 3.62 1.27 -2.11; Mo -3.69 -1.27 -2.08; Mo -0.04 3.86 -2.15; Mo 3.63 -2.55 0.04; Si -0.94 -2.70 3.40; Mo -3.62 2.60 0.08; Si -3.90 1.16 2.01; Si 2.54 -3.37 2.14; N 2.16 -2.50 3.57; N -2.69 -2.47 3.52; Mo 2.71 -0.01 -4.36; Mo -2.76 0.01 -4.33; Mo 0.90 -2.58 -4.36; Mo 4.50 -1.27 -2.15; Mo -0.95 2.58 -4.36; Mo 2.72 3.86 -2.12; Mo -4.60 1.31 -2.05; Mo -2.79 3.91 -2.11; Mo 4.56 2.67 0.17; N 1.99 -0.06 4.94; Mo 1.80 2.58 -4.35; Mo 5.37 0.09 0.19; Mo -1.85 -2.57 -4.34; Mo -4.68 -2.69 0.27; N -4.93 -1.31 1.91; Mo -5.44 0.05 0.21; N -2.34 0.35 4.98; Si 0.23 2.57 4.96; N 4.11 1.36 3.57; N 4.28 -3.63 2.00; Si 3.06 1.34 4.97; N -4.59 1.49 3.54; N 1.99 2.75 4.95; N -0.50 -3.55 4.88; Mo 3.63 -2.56 -4.34; Mo -3.66 2.58 -4.32; N -4.91 3.44 1.68; Si -4.10 0.54 4.92; N -0.30 -1.07 6.34; Si -1.35 0.35 6.40; Si 2.70 -3.35 4.97; Si 1.46 -0.89 6.37; Si -3.78 -2.49 4.87; N -0.29 1.75 6.41; N 6.41 0.23 2.04; Mo 0.89 1.29 -6.56; Mo 6.32 1.28 -2.02; Mo -0.93 -1.30 -6.57; Mo 4.54 2.58 -4.31; Mo 6.30 -2.53 -0.08; Mo -4.57 -2.55 -4.32; Mo -6.39 -1.26 -2.07; Si 5.85 1.15 3.41; N -4.83 -1.07 4.82; Mo -6.38 2.69 0.31; Si -1.03 -2.68 6.31; Mo 1.81 -1.30 -6.57; Mo -1.83 1.29 -6.58; Mo 5.46 0.01 -4.31; Mo -5.47 0.02 -4.30; Mo 5.42 3.81 -2.14; Mo -5.49 3.84 -2.09; Si -5.39 3.03 3.35; Si -6.67 -1.44 2.04; N 2.22 -2.48 6.40; Si 5.38 -3.55 3.38; N -2.80 -2.54 6.32; N 4.46 -3.52 4.89; Mo 3.63 1.29 -6.54; Mo -3.65 -1.27 -6.55; Mo -0.01 3.85 -6.56; N 6.46 -2.18 3.52; N 4.04 1.33 6.40; N 6.50 2.79 3.25; N -4.88 -3.86 4.82; N -4.60 1.38 6.36; N 6.33 0.33 4.89; N 1.98 -0.05 7.80; Mo 4.55 -1.29 -6.55; Mo -4.56 1.30 -6.56; Mo 2.71 3.87 -6.58; Mo 6.36 -2.56 -4.33; Mo -2.75 3.87 -6.58; Mo -6.37 2.59 -4.32; N -2.35 0.39 7.82; Si 0.24 2.61 7.83; Si -6.60 -1.28 4.90; Si 3.04 1.36 7.84; N -0.52 -3.52 7.76; N 2.00 2.78 7.87; Si 5.81 1.17 6.33; Mo -0.01 -0.05 -8.78; Si -5.36 2.98 6.28; Si -4.13 0.53 7.82; Si 2.72 -3.32 7.84; Si -3.79 -2.51 7.76; Si 5.47 -3.52 6.32; Mo 2.76 -0.04 -8.71; Mo 6.35 1.29 -6.54; Mo -6.37 -1.27 -6.55; N -4.83 -1.09 7.78; Mo -0.92 2.55 -8.82; Mo -2.75 0.01 -8.86; Mo 0.91 -2.60 -8.88; Mo -1.84 -2.57 -8.76; N -0.31 -1.02 9.26; Mo 1.82 2.59 -8.78; Si -1.35 0.40 9.25; Mo -5.47 3.87 -6.55; Mo 5.45 3.88 -6.57; Si 1.47 -0.87 9.25; N -0.28 1.80 9.29; Si -1.03 -2.63 9.17; N 4.48 -3.49 7.77; N -7.11 -2.11 6.35; N 2.21 -2.47 9.27; Mo -3.65 2.58 -8.79; N -7.12 2.78 6.28; Mo 3.65 -2.56 -8.85; N -2.79 -2.51 9.18; N -4.85 -3.92 7.74; N 6.29 0.31 7.77; N 4.04 1.36 9.28; Mo 4.57 2.65 -8.74; Mo -4.55 -2.51 -8.80; Si -6.59 -1.28 7.80; Mo 5.47 0.01 -8.73; Mo -5.46 0.05 -8.78; N -4.64 1.35 9.27; N 2.02 0.01 10.64; Mo 0.85 1.09 -10.79; N -2.39 0.45 10.66; Si 5.80 1.15 9.21; Si -5.37 2.95 9.19; Si 0.22 2.67 10.73; Mo 6.36 -2.52 -8.78; N -0.46 -3.46 10.57; Mo -1.06 -1.38 -11.06; Mo -1.82 1.37 -11.04; Si 5.47 -3.53 9.21; Si 3.08 1.38 10.77; Mo 1.93 -1.26 -11.06; N 1.99 2.79 10.87; Mo 3.64 1.31 -10.73; Si -4.16 0.51 10.76; Si 2.67 -3.31 10.75; Si -3.76 -2.50 10.66; Mo 7.25 2.60 -8.78; Mo 0.03 3.88 -11.04; Mo -3.72 -1.31 -11.07; N -7.09 -2.14 9.23; N -4.83 -1.11 10.76; Mo -2.67 3.83 -10.92; N -7.13 2.77 9.22; Mo -4.54 1.41 -11.06; Mo 2.65 3.64 -11.16; N 4.44 -3.50 10.63; Mo 4.64 -1.31 -11.09; N -0.26 -0.93 12.14; Si -1.42 0.53 12.08; Si 1.53 -0.74 12.13; Si -0.98 -2.59 11.97; N -4.79 -3.93 10.61; N -0.42 1.97 12.18; N -2.68 -2.44 11.97; N 2.07 -2.42 12.12; Si -6.58 -1.34 10.72; Mo 6.33 1.37 -10.97; Mo -5.53 3.93 -10.86; N -7.33 0.24 10.61; Mo 5.39 3.85 -11.08; N 4.17 1.38 12.16; N -4.68 1.29 12.28; Mo 7.27 -1.06 -10.99; Si 5.90 1.10 12.05; Si -5.35 3.01 12.05; Si 5.45 -3.61 12.04; N -7.08 2.73 11.97; N -7.02 -2.29 12.11"}, "run_times": ["relaxations with the learned potential PET-MAD, which propose the guest's sites, 3 runs (128 to 202 atoms): 113 to 407 s each on 16 vCPUs (AMD EPYC).", "r²SCAN relaxation, 14 runs (128 to 202 atoms): 151 to 1,010 s each on 8 vCPUs (AMD EPYC).", "r²SCAN single point, with a search for lower electronic states, in the DFT code, 7 runs (128 to 203 atoms): 35 to 107 s each on one H200.", "r²SCAN single point, with a search for lower electronic states, in the DFT code, 5 runs (128 to 202 atoms): 600 to 1,351 s each on 16 vCPUs (AMD EPYC).", "PBEsol stresses of the perfect crystal, for its lattice, in the DFT code (1 atoms): 5 s on 16 vCPUs (AMD EPYC).", "PBEsol single point, with a search for lower electronic states, in the DFT code, 4 runs (128 to 203 atoms): 30 to 41 s each on one H200.", "PBEsol single point, with a search for lower electronic states, in the DFT code (128 atoms): 269 s on 16 vCPUs (AMD EPYC).", "RPBE stresses of the perfect crystal, for its lattice, in the DFT code (1 atoms): 4 s on 16 vCPUs (AMD EPYC).", "RPBE single point, with a search for lower electronic states, in the DFT code, 6 runs (128 to 203 atoms): 27 to 44 s each on one H200.", "RPBE single point, with a search for lower electronic states, in the DFT code (128 atoms): 164 s on 16 vCPUs (AMD EPYC).", "r²SCAN single point, with a search for lower electronic states, in the DFT code (202 atoms): 48 s on one H100.", "PBEsol single point, with a search for lower electronic states, in the DFT code, 2 runs (202 atoms): 24 to 33 s each on one H100.", "r²SCAN relaxation, 4 runs (202 to 203 atoms): 17 to 35 s each on one H200."]}